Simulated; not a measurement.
{"formula": "NbGe", "space_group": "P2_13", "property": "plasma frequency and Fermi velocity", "method": {"name": "r²SCAN", "program": "The DFT code and BoltzTraP2 26.3.1", "known_error": "In our tests on 28 metals, its plasma frequencies missed the measured ones by 13% in the median and were mostly too high, most of all in the magnets Fe and FeSn, at 1.7 and 2.6 times the measured."}, "notes": ["BoltzTraP2 interpolated the bands from 238 irreducible k-points. The sums over the Fermi surface are at 300 K, without spin–orbit coupling. The plasma frequency is Drude's, unscreened. All electrons are taken to have one mean free path λ, which isn't calculated. Correlations that make electrons heavier are left out."], "structure": {"cell": {"a": 5.136}, "sites": [["Nb", "4a", 0.111, 0.111, 0.111], ["Ge", "4a", 0.4033, 0.4033, 0.4033]], "relaxed_in": "r²SCAN", "starting_structure": "a calculated one from the Alexandria database"}, "values": {"plasma_frequency_eV": 3.96, "rms_fermi_velocity_1e5_m_per_s": 5.32, "resistivity_times_mean_free_path_1e-16_ohm_m2": 17.1}, "ground_state": {"method": "r²SCAN", "program": "dft", "energy_above_hull_meV_per_atom": 69, "magnetic_order": "none"}, "run_times": {"this_property": ["r²SCAN single point with band energies, 2 runs (8 atoms, 432 k-points): 15 s (bands at 45 k-points) and 19 s (bands at 90 k-points) on 4 vCPUs (AMD EPYC).", "r²SCAN single point with band energies, 3 runs (8 atoms, 432 k-points): from 12 s to 12 s (both of those: bands at 320 k-points) on 16 vCPUs (AMD EPYC), summing to 36 s.", "BoltzTraP2, band interpolation and Boltzmann transport, 3 runs (8 atoms): from 2 s (3 bands, 45 irreducible k-points) to 3 s (4 bands, 238 irreducible k-points) on 4 vCPUs (Intel Xeon), summing to 8 s.", "Together these used 12 vCPU-minutes."]}}